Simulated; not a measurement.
{"formula": "EuCoOS", "space_group": "P6_3mc", "property": "electric field gradients and quadrupole couplings", "method": {"name": "r²SCAN", "program": "dft", "known_error": "In our tests on 74 crystals, none a known magnet or with a U, 83 quadrupole couplings lay typically 10% from the measured ones, but small ones can be far off, and in four salts with nearly degenerate d orbitals Fe's Mössbauer splittings were mostly 1.6 to 3 times too large."}, "notes": ["The gradients are for atoms at rest. Vzz is the tensor's principal value of largest size. A coupling is the size of eQVzz/h, for the isotope's tabulated quadrupole moment Q (Stone, IAEA, INDC(NDS)-0833, 2021).", "Spin–orbit coupling is left out, which can move the gradients at and beside Eu. In our tests it moved some heavy elements' by next to nothing, and Bi's in Bi₂Se₃ by over half.", "The gradients are those of the magnetic state, whose order, uneven filling of the orbitals or slight distortion can give a site a gradient or an asymmetry that the structure's symmetry forbids. Where it makes a site's atoms differ, the largest is given. An NQR line leaves out the hyperfine field of that order, which would split it.", "The remaining notes are on the crystal's structure and ground state.", "r²SCAN can make the volume of a compound of divalent Eu 5% too small.", "r²SCAN can give a metal moments that are too large, or that the real one lacks, and can choose the wrong order."], "caution": "Some of these results are doubtful; see the notes after them.", "values": {"sites": {"Eu": {"Vzz_1e21_V_per_m2": null}, "Co": {"Vzz_1e21_V_per_m2": 1.59, "asymmetry": 0.0, "Vzz_axis": "along c (towards a neighbouring O)", "isotope": "59Co", "quadrupole_coupling_size_MHz": 16.2, "highest_NQR_line_MHz": 3.47}, "O": {"Vzz_1e21_V_per_m2": 3.3, "asymmetry": 0.0, "isotope": "17O", "quadrupole_coupling_size_MHz": 2.04, "highest_NQR_line_MHz": 0.612}, "S": {"Vzz_1e21_V_per_m2": -2.12, "asymmetry": 0.0, "isotope": "33S", "quadrupole_coupling_size_MHz": 3.56, "highest_NQR_line_MHz": 1.78}}}, "structure": {"cell": {"a": 3.851, "c": 10.724}, "sites": [["Eu", "2b", "1/3", "2/3", 0], ["Co", "2a", 0, 0, 0.2405], ["O", "2a", 0, 0, 0.0652], ["S", "2b", "1/3", "2/3", 0.3079]], "relaxed_in": "r²SCAN", "starting_structure": "a calculated one from the Open Quantum Materials Database"}, "ground_state": {"method": "r²SCAN", "program": "dft", "energy_above_hull_meV_per_atom": 0, "magnetic_order": "ferrimagnetic"}, "notes_on_the_results": {"notes": ["In 10²¹ V/m², Vzz comes out as +17.6 (asymmetry 0.00) at Eu. That isn't given as a value, since the f shell isn't half full, and this calculation can't be relied on for which of its orbitals are filled.", "By Löwdin's projections, Co's d orbitals hold 7.53 electrons, and dxy + dx²−y² − (dxz + dyz)/2 − dz² is +0.24, with z along the axis of Vzz. These counts move charge from anions to cations, so they compare only between sites with like neighbours, and to about 0.03 electron. A positive imbalance makes Vzz more positive, but uneven p orbitals, which aren't counted, often outweigh it.", "At O and S, a coarser mesh of k-points may change the gradient by up to a quarter, or by 0.04 × 10²¹ V/m² where it is small.", "The remaining notes are on the crystal's structure and ground state.", "r²SCAN puts europium's filled 4f states too high, which often closes a gap, and then makes its magnetic order unreliable. In that functional the crystal's electrons nearly fill whole bands, so the real one may well be a semiconductor."]}, "run_times": {"this_property": ["r²SCAN single point with electric field gradients, 2 runs (8 atoms, spin-polarised): 89 s (1,734 k-points) and 2.8 min (3,528 k-points) on 16 vCPUs (Intel Xeon).", "r²SCAN single point (8 atoms, 845 k-points, spin-polarised): 3.7 min on 4 vCPUs (Intel Xeon).", "Together these used 84 vCPU-minutes."]}}